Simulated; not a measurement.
{"formula": "RuHBr4", "space_group": "C2/c", "property": "Bader charges", "method": {"name": "r²SCAN+rVV10, with Bader's analysis of the density", "program": "our DFT code", "known_error": "In our tests on over 100 crystals, our DFT code's and VASP's mean charges of an element differed by 0.01 e in the median, and by about 0.3 e at most, in perchlorates, where our DFT code's match a calculation with all the electrons."}, "notes": ["A Bader charge is not an oxidation state: in a salt it's usually smaller, and in an alloy it also counts how the atoms share the space.", "Our own script averages the atoms' charges, and gives any maximum of the density on a bond between two like atoms of a non-metal or metalloid to those atoms.", "The remaining notes are on the crystal's structure and ground state.", "Without a U, the gap in r²SCAN+rVV10 of a compound with moments on an open d shell can be several times too narrow.", "r²SCAN+rVV10 can choose the wrong magnetic order, or give one to a crystal that really has none."], "caution": "The crystal's structure or ground state is in some doubt; see the notes after the results.", "values": {"mean_charges_e": {"Ru": 0.91, "H": 0.28, "Br": -0.3}, "mean_basin_volumes_Å3": {"Ru": 14.8, "H": 3.9, "Br": 32.1}}, "structure": {"cell": {"a": 5.819, "b": 17.64, "c": 6.468, "beta": 93.21}, "sites": [["Ru", "4e", 0, 0.0508, 0.25], ["H", "4e", 0, 0.6496, 0.25], ["Br", "8f", 0.2361, 0.0476, 0.5886], ["Br", "8f", 0.2458, 0.1531, 0.1045]], "relaxed_in": "r²SCAN+rVV10", "starting_structure": "a calculated one from the Alexandria database"}, "ground_state": {"method": "r²SCAN+rVV10", "program": "our DFT code", "energy_above_hull_meV_per_atom": 46, "magnetic_order": "antiferromagnetic", "kind_of_order_is_decided_in_this_method": false}, "notes_on_the_results": {"notes": ["The basins leave out 11% of the cell, where the density is under 0.001 electrons per bohr³.", "The remaining notes are on the crystal's structure and ground state.", "The magnetic order is undecided, since the lowest states are too close to rank with confidence.", "The gap depends on the order: in r²SCAN+rVV10 and on the same k-points, another state, with a net moment of 1.0 μB per formula unit, has a gap that is 0.15 eV narrower.", "The ground state leaves out spin–orbit coupling, which is strong on Ru, and can change or remove the moments, and with them the order and any gap."]}, "run_times": {"this_property": ["Our DFT code, r²SCAN+rVV10 single point with Bader charges (24 atoms, 72 k-points, spin-polarised): 79 s on 16 vCPUs (Intel Xeon)."]}}